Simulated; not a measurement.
{"material": "amorphous Zr₆₃Ti₂₄Al₁₃", "nominal_atomic_percent": {"Al": 13.0, "Ti": 24.0, "Zr": 63.0}, "how_its_cells_were_made": "The learned potential PET-MAD-S 1.6 cooled 6 melts of about 100 atoms (starting temperature 2100 to 2400 K) at 24 to 230 K/ps, with its pressure corrected to DFT's, to 45% of their starting temperature, and then to 300 K in a few ps. VASP, in r²SCAN at one k-point, without spin, then relaxed each glass's atoms and volume at 0 K. So fast a quench leaves more disorder than a real glass has, and the composition may really crystallise or unmix.", "cell": "Number 5 of 6. One cell's values scatter about the glass's.", "atoms_in_the_cell": {"Al": 14, "Ti": 24, "Zr": 64}, "structure": {"method": "A learned potential's quench, relaxed in r²SCAN by VASP.", "cubic_cell_side_angstrom": 12.856, "positions_angstrom": {"Al": [[11.78, 6.26, 3.99], [8.95, 8.61, 9.98], [12.08, 6.51, 1.17], [11.07, 10.06, 10.74], [4.44, 12.53, 0.86], [1.57, 9.54, 7.51], [3.7, 10.15, 9.11], [6.92, 5.89, 0.47], [6.51, 2.61, 4.5], [9.34, 7.51, 4.81], [12.74, 1.44, 0.3], [4.8, 6.66, 11.58], [9.83, 0.02, 7.23], [1.68, 1.32, 5.8]], "Ti": [[12.06, 2.83, 10.83], [5.27, 5.9, 8.81], [3.06, 11.97, 11.26], [11.71, 1.13, 5.59], [7.87, 11.23, 9.18], [0.94, 7.96, 3.0], [11.43, 3.61, 1.55], [7.85, 3.35, 12.7], [6.39, 9.84, 7.09], [8.9, 0.93, 4.74], [10.39, 4.87, 12.17], [7.8, 4.6, 8.31], [8.14, 9.91, 4.59], [7.96, 6.16, 10.79], [10.19, 6.06, 9.56], [8.75, 11.7, 2.55], [12.73, 12.53, 10.95], [10.56, 3.18, 7.32], [6.47, 7.35, 4.98], [1.46, 12.16, 0.63], [2.09, 2.68, 8.11], [7.38, 0.39, 0.68], [3.91, 11.31, 6.32], [6.84, 8.52, 12.16]], "Zr": [[4.91, 3.0, 8.7], [6.13, 5.11, 3.11], [9.39, 3.24, 10.04], [11.94, 11.14, 8.08], [3.47, 6.41, 4.15], [8.64, 10.85, 12.17], [12.72, 6.93, 11.15], [1.77, 1.65, 10.83], [2.87, 5.13, 7.39], [11.91, 8.89, 5.52], [5.13, 12.62, 8.71], [10.88, 0.85, 2.64], [7.68, 2.02, 7.18], [7.95, 7.17, 7.51], [10.1, 0.05, 10.04], [0.41, 3.9, 5.74], [1.25, 4.84, 2.69], [5.87, 11.34, 11.3], [2.53, 7.39, 9.52], [3.44, 3.12, 4.06], [10.64, 8.94, 2.51], [7.14, 12.1, 6.31], [0.61, 1.72, 3.17], [3.05, 12.62, 3.57], [8.55, 2.72, 2.38], [4.22, 8.04, 6.99], [6.11, 4.13, 10.99], [1.05, 9.96, 10.41], [9.85, 7.83, 12.54], [2.1, 12.48, 8.38], [11.99, 8.08, 8.63], [6.14, 0.01, 3.45], [10.85, 5.97, 6.72], [2.14, 6.94, 0.29], [3.7, 9.28, 11.93], [5.57, 4.75, 6.14], [7.72, 7.98, 2.41], [9.99, 1.56, 12.57], [0.17, 9.3, 0.42], [2.64, 9.3, 4.76], [4.47, 1.32, 6.19], [0.78, 4.31, 12.7], [2.68, 1.96, 1.12], [9.39, 5.7, 2.22], [4.81, 7.66, 1.69], [10.6, 11.39, 4.72], [6.4, 10.44, 1.37], [3.03, 10.05, 1.87], [9.47, 9.73, 7.26], [5.58, 2.37, 1.54], [1.1, 6.94, 6.01], [3.99, 4.67, 0.91], [11.23, 11.6, 0.48], [6.02, 8.58, 9.61], [7.32, 1.09, 10.35], [4.62, 1.59, 11.5], [10.71, 3.39, 4.33], [5.37, 9.95, 4.15], [12.47, 1.26, 8.37], [8.38, 4.75, 5.24], [2.92, 4.54, 10.58], [0.05, 4.82, 8.83], [0.17, 11.02, 2.85], [0.73, 11.6, 5.57]]}}, "density": {"method": "The volume that VASP's r²SCAN gave after the learned potential's quench.", "known_error": "Against 31 measured amorphous metals it was 3% high on average, and its root-mean-square error in a change was 9%.", "g_per_cm3": 5.76}, "resistivity": {"method": "Calculated by the Kubo–Greenwood formula, in r²SCAN without spin, by our plane-wave PAW DFT code, at 500 eV on a shifted 3×3×3 mesh. The formula's delta function is broadened to a half-width of 0.1 eV at 1/e of its height. The conductivity is averaged over the axes. The structure is VASP's relaxed one, with no thermal motion, so the temperature enters only by the Fermi function. Spin–orbit coupling, localisation beyond the cell, and a real sample's impurities, voids and surfaces are left out.", "known_error": "It narrowly missed our bar on 93 measured amorphous metals with under 40% of Mn, Fe and Co. It was about 10% low on average, and the root-mean-square error of the logarithm was 26% (32% among films), against 53% for one constant. By a split made afterwards, the 71 that are based on transition metals give 21% against 28%, with 83% of clearly different pairs in the right order, where our bar is 85%. All ten that measure over 300 µΩ cm came out at 0.4 to 0.7 of that. Only one of the 93 held nitrogen, and none was a boride or phosphide of an early transition metal.", "at_300_k_microohm_cm": 154.0, "at_other_broadenings_microohm_cm": {"0.05 eV": 159.0, "0.2 eV": 148.0, "0.4 eV": 146.0}, "notes_on_the_results": {"cautions": ["Among the checked alloys that were calculated at 100 to 200 µΩ cm, one constant did as well as this method (22%), so a small difference from another such alloy may not be real."]}}, "density_of_states": {"method": "Our sums over the same levels, in r²SCAN without spin, by our plane-wave PAW DFT code, each broadened by exp(−x²/s²) with s = 0.15 eV, and counting both spins.", "known_error": "It wasn't checked against measurements. A measured Sommerfeld coefficient is larger than the bare one, by the electrons' coupling to vibrations and spins.", "at_the_fermi_level_per_ev_and_atom": 1.1}, "run_times": ["r²SCAN ground state and Kubo–Greenwood sums in our DFT code (102 atoms): 385 s on 16 vCPUs (AMD EPYC)."]}